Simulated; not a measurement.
{"material": "amorphous SiO₂/largely crystalline HfO₂ with an oxide layer of 50% Al and 50% Ba", "family": "dipole layers between amorphous silica and largely crystalline hafnia", "design": {"dopant": "Ba", "codopant": "Al", "share": 50}, "added_cations_1e14_per_cm2": {"Al": 3.63, "Ba": 3.63}, "method": "Learned potentials made this structure. NEP89 quenched the two films, and PET-MAD relaxed them, and then, with every mass set to 25 u, melted the middle of the stack at 5000 K, held it at 3200 K for 4.5 ps, cooled it to 1400 K in 9 ps and then to 100 K, and relaxed it. r²SCAN at 500 eV (PAW, Γ point, dipole correction) then relaxed it for up to 12 steps, towards 0.12 eV/Å. Atoms tagged 0 stayed where the potentials put them, and those tagged 2 moved as one body. The undoped stacks' and crystalline oxides' values were calculated beforehand in the DFT code, with the same PAW files. A threshold shift is the vacuum step of a blank, which is the same stack with a layer of HfO₂, less this stack's.", "check_against_measurements": "This method missed its check: for six elements, differences between mean shifts were 0.32 V off, where 0.25 was allowed and predicting no change gives 0.44. That supports a large change's direction, and not its size. The other quantities are unchecked. Measured with Al alone, in other stacks: +40 mV for each 10¹⁴/cm² (Suarez-Segovia et al., IEEE Electron Device Letters), and +0.12 V for 0.56 nm of its oxide (Zheng et al., IEEE Transactions on Electron Devices, 2022). No measured shift was compared for Ba.", "limits": "There is no silicon channel, gate metal or fixed charge, and the layer was put at the interface by hand. The potentials have no explicit long-range electrostatics. PET-MAD's energies favour large dipoles more than r²SCAN's do, so it probably exaggerates differences between layers. The slab's free faces can set its gap. The melt's height is fixed by an assumed volume for each oxide, which the added thickness mostly repeats.", "note": "This is one small glass. Its step scatters from glass to glass by 0.6 to 1.2 V, depending on the layer, so only the mean of many is a prediction. A state's shares are as the DFT code divides it among the atoms, and another division would give other shares.", "zero_of_the_shifts": "The blank only adds HfO₂ to HfO₂, which should shift nothing, yet its vacuum step lies 0.26 ± 0.05 V from that of the stack with no layer, for an unknown cause. So the zero of these shifts is unsure by about that much, and those from the blank were mostly more negative than the measured ones.", "threshold_shift_of_all_cells_V": {"mean": -0.695, "standard_error": 0.081, "cells": 128, "mean_from_the_stack_with_no_layer": -0.43}, "r2SCAN": {"vacuum_step_hafnia_less_silica_eV": -2.407, "slab_gap_eV": 3.077, "highest_filled_state_shares": {"O": 0.95, "Si": 0.04, "Hf": 0.0, "Ba": 0.01, "Al": 0.0}, "lowest_empty_state_shares": {"O": 0.39, "Si": 0.0, "Hf": 0.61, "Ba": 0.0, "Al": 0.0}, "threshold_shift_V": 1.659, "largest_force_left_eV_per_angstrom": 0.107, "dopants": {"Al": {"effective_coordination_number": 4.1, "oxygen_bond_angstrom": 1.797, "share_of_its_oxygens_on_Si": 0.25, "share_of_its_oxygens_on_Hf": 0.69}, "Ba": {"effective_coordination_number": 4.79, "oxygen_bond_angstrom": 2.695, "share_of_its_oxygens_on_Si": 0.61, "share_of_its_oxygens_on_Hf": 0.44}}, "Si_O_Si_bridges": 45, "oxygens_on_one_Si": 7, "O_O_bonds": 0}, "structure_from_the_learned_potentials": {"cell_angstrom": [10.5, 10.5, 29.0], "elements": "O Si Si O Si Si O O O O O O O O Si Si O Si O O Si O Si O O O O O O O O O Si Si Si Si O Si O O O O O O O O O Si Si Si O O Si O Si Si Si O O Si O Si O O O O O O O O Si O O O O Hf O Hf Hf O O Hf O O Hf O O O O O O O O O Hf O O O O Hf Hf O Hf Hf Hf O O Hf O Hf O O Hf Hf Hf O Hf O Hf Hf O Hf O O O O O O O O O O O O Hf O O Hf O O Hf Hf O O O O Ba O O O O Al Ba Al Ba Al O Ba O Al O O", "tags": "001111010100100111101010100001111000001110011111100001000101111000001001212112212111211222221112121212211222212222211212111111122121111222211212111111111111111111", "positions_angstrom": [[3.792, 8.636, 7.764], [7.759, 6.128, 6.031], [9.906, 0.97, 9.461], [8.109, 9.447, 11.894], [0.001, 8.736, 9.04], [1.857, 9.975, 11.074], [2.529, 9.743, 5.834], [3.937, 5.059, 9.933], [0.84, 8.974, 7.638], [9.743, 7.284, 9.184], [9.82, 1.981, 8.166], [0.315, 0.647, 6.146], [0.996, 8.753, 10.327], [5.934, 2.507, 5.74], [5.158, 8.145, 8.505], [6.881, 10.39, 11.69], [8.029, 3.655, 11.932], [3.138, 1.304, 9.168], [1.882, 2.255, 13.695], [5.305, 6.587, 8.123], [0.668, 1.289, 13.272], [7.894, 6.068, 7.642], [6.326, 6.28, 12.603], [7.062, 10.428, 5.694], [6.449, 3.095, 9.823], [6.581, 5.103, 5.582], [7.075, 1.338, 7.892], [5.059, 8.904, 5.457], [7.426, 7.683, 5.622], [5.047, 8.407, 10.081], [2.984, 8.844, 11.855], [6.394, 0.492, 10.259], [7.27, 4.261, 10.598], [0.003, 4.905, 6.169], [1.467, 10.311, 6.919], [2.9, 5.617, 5.964], [6.392, 8.9, 7.762], [5.436, 4.038, 6.048], [3.963, 3.518, 12.252], [5.084, 7.318, 12.441], [8.778, 1.664, 10.399], [0.161, 3.307, 6.016], [8.515, 2.015, 5.843], [6.296, 5.368, 11.215], [1.278, 10.457, 12.572], [0.761, 0.782, 10.301], [2.846, 2.761, 9.819], [8.581, 2.124, 11.908], [6.112, 1.602, 9.142], [7.073, 1.446, 6.274], [10.377, 5.223, 7.768], [4.625, 1.343, 8.472], [3.629, 8.592, 6.128], [8.567, 4.966, 9.841], [6.535, 8.962, 6.123], [9.963, 1.967, 6.546], [4.356, 5.309, 8.387], [1.828, 4.484, 11.692], [9.2, 5.596, 5.448], [3.167, 3.956, 10.871], [3.153, 0.196, 10.337], [4.564, 8.634, 11.642], [9.432, 9.96, 9.032], [1.372, 5.433, 5.496], [4.016, 4.548, 5.376], [2.956, 5.472, 7.589], [5.168, 4.098, 7.663], [2.117, 0.875, 7.993], [10.011, 2.211, 12.608], [3.246, 7.139, 5.556], [9.157, 5.873, 8.621], [7.352, 1.28, 12.592], [4.288, 7.3, 23.624], [8.039, 0.786, 19.405], [0.79, 10.114, 23.579], [6.204, 10.078, 19.457], [2.855, 8.972, 17.813], [0.79, 3.494, 22.089], [4.29, 8.746, 22.102], [6.311, 6.188, 18.128], [6.042, 4.909, 21.607], [2.654, 4.984, 19.38], [9.293, 9.016, 17.761], [7.658, 7.151, 16.13], [4.289, 3.493, 22.091], [0.652, 0.87, 19.732], [9.242, 5.888, 18.334], [6.042, 10.159, 21.617], [0.789, 4.86, 23.564], [7.787, 10.113, 23.578], [7.792, 4.861, 23.564], [2.54, 4.908, 21.608], [10.32, 3.395, 15.672], [5.718, 1.108, 18.355], [2.433, 10.033, 19.475], [7.787, 2.056, 23.62], [7.652, 4.356, 15.992], [7.787, 7.3, 23.622], [4.443, 6.944, 16.141], [6.039, 6.156, 23.194], [6.183, 5.718, 15.915], [4.288, 2.054, 23.622], [0.79, 8.748, 22.104], [0.995, 2.313, 18.414], [7.672, 2.249, 18.076], [2.54, 2.379, 21.806], [9.54, 7.633, 21.812], [7.79, 8.747, 22.102], [9.538, 10.16, 21.622], [5.909, 4.852, 19.527], [6.039, 7.633, 21.811], [2.539, 10.16, 21.619], [9.539, 6.154, 23.194], [9.538, 0.912, 23.203], [2.539, 6.155, 23.194], [0.808, 8.838, 19.978], [7.962, 7.578, 18.033], [0.79, 2.056, 23.618], [9.641, 9.972, 19.465], [6.039, 0.908, 23.2], [4.319, 9.189, 19.95], [9.476, 5.057, 16.205], [9.539, 3.159, 18.312], [4.24, 1.584, 15.898], [0.773, 4.086, 19.882], [6.095, 8.718, 17.998], [2.493, 3.596, 17.876], [9.538, 2.381, 21.808], [4.294, 10.112, 23.576], [2.908, 1.225, 18.537], [4.29, 4.859, 23.564], [0.528, 1.063, 17.012], [4.251, 6.28, 19.66], [6.097, 3.487, 18.085], [4.283, 7.602, 18.076], [9.54, 4.908, 21.606], [6.038, 2.38, 21.807], [7.788, 3.495, 22.089], [2.54, 7.634, 21.812], [4.211, 3.71, 19.897], [4.31, 2.496, 17.572], [2.539, 0.91, 23.201], [7.868, 8.748, 19.965], [0.79, 7.3, 23.623], [4.615, 4.346, 16.326], [5.926, 5.409, 13.948], [10.131, 5.884, 12.288], [7.802, 6.818, 12.818], [7.785, 3.971, 19.974], [2.623, 6.12, 17.684], [8.194, 1.489, 16.362], [3.257, 5.49, 16.084], [2.499, 10.347, 15.582], [2.481, 3.872, 13.301], [5.689, 2.738, 14.097], [9.475, 4.545, 19.559], [9.979, 6.246, 14.808], [8.724, 8.728, 14.287], [10.39, 0.628, 14.549], [9.867, 1.713, 15.856], [2.519, 4.986, 14.611], [5.448, 9.868, 12.315]]}, "structure_after_r2SCAN": {"cell_angstrom": [10.5, 10.5, 29.0], "elements": "O Si Si O Si Si O O O O O O O O Si Si O Si O O Si O Si O O O O O O O O O Si Si Si Si O Si O O O O O O O O O Si Si Si O O Si O Si Si Si O O Si O Si O O O O O O O O Si O O O O Hf O Hf Hf O O Hf O O Hf O O O O O O O O O Hf O O O O Hf Hf O Hf Hf Hf O O Hf O Hf O O Hf Hf Hf O Hf O Hf Hf O Hf O O O O O O O O O O O O Hf O O Hf O O Hf Hf O O O O Ba O O O O Al Ba Al Ba Al O Ba O Al O O", "tags": "001111010100100111101010100001111000001110011111100001000101111000001001212112212111211222221112121212211222212222211212111111122121111222211212111111111111111111", "positions_angstrom": [[3.792, 8.636, 7.764], [7.759, 6.128, 6.031], [9.9, 0.953, 9.44], [8.095, 9.357, 11.786], [0.001, 8.725, 9.028], [1.866, 9.956, 11.033], [2.529, 9.743, 5.834], [3.918, 5.071, 9.928], [0.84, 8.974, 7.638], [9.737, 7.278, 9.197], [9.82, 1.981, 8.166], [0.315, 0.647, 6.146], [1.016, 8.729, 10.3], [5.934, 2.507, 5.74], [5.158, 8.145, 8.505], [6.9, 10.346, 11.648], [7.968, 3.62, 11.902], [3.14, 1.309, 9.148], [1.863, 2.165, 13.629], [5.305, 6.587, 8.123], [0.628, 1.245, 13.166], [7.894, 6.068, 7.642], [6.296, 6.228, 12.522], [7.062, 10.428, 5.694], [6.431, 3.089, 9.793], [6.581, 5.103, 5.582], [7.075, 1.338, 7.892], [5.059, 8.904, 5.457], [7.426, 7.683, 5.622], [5.072, 8.42, 10.078], [3.008, 8.846, 11.836], [6.362, 0.504, 10.268], [7.264, 4.249, 10.549], [0.003, 4.905, 6.169], [1.467, 10.311, 6.919], [2.9, 5.617, 5.964], [6.392, 8.9, 7.762], [5.436, 4.038, 6.048], [3.901, 3.446, 12.166], [5.074, 7.296, 12.423], [8.756, 1.64, 10.363], [0.161, 3.307, 6.016], [8.515, 2.015, 5.843], [6.291, 5.385, 11.101], [1.268, 10.403, 12.518], [0.749, 0.761, 10.285], [2.808, 2.778, 9.732], [8.58, 2.112, 11.865], [6.105, 1.597, 9.13], [7.073, 1.446, 6.274], [10.377, 5.223, 7.768], [4.625, 1.343, 8.472], [3.629, 8.592, 6.128], [8.592, 4.929, 9.826], [6.535, 8.962, 6.123], [9.963, 1.967, 6.546], [4.356, 5.309, 8.387], [1.776, 4.445, 11.615], [9.2, 5.596, 5.448], [3.123, 3.947, 10.802], [3.154, 0.219, 10.335], [4.585, 8.623, 11.629], [9.426, 9.944, 9.017], [1.372, 5.433, 5.496], [4.016, 4.548, 5.376], [2.956, 5.472, 7.589], [5.168, 4.098, 7.663], [2.117, 0.875, 7.993], [10.033, 2.252, 12.512], [3.246, 7.139, 5.556], [9.157, 5.873, 8.621], [7.423, 1.199, 12.578], [4.276, 7.03, 23.408], [8.016, 0.512, 19.225], [0.779, 9.845, 23.363], [6.192, 9.846, 19.252], [2.852, 8.785, 17.593], [0.778, 3.225, 21.873], [4.279, 8.476, 21.886], [6.301, 5.985, 17.973], [6.03, 4.64, 21.392], [2.639, 4.751, 19.184], [9.274, 8.788, 17.541], [7.624, 6.934, 15.958], [4.278, 3.224, 21.876], [0.62, 0.6, 19.479], [9.211, 5.641, 18.154], [6.03, 9.89, 21.402], [0.777, 4.59, 23.348], [7.776, 9.844, 23.363], [7.78, 4.591, 23.348], [2.528, 4.638, 21.392], [10.273, 3.259, 15.525], [5.692, 0.91, 18.229], [2.411, 9.801, 19.251], [7.776, 1.786, 23.404], [7.618, 4.165, 15.752], [7.776, 7.031, 23.407], [4.428, 6.763, 15.994], [6.027, 5.886, 22.978], [6.155, 5.516, 15.739], [4.276, 1.784, 23.406], [0.778, 8.478, 21.889], [1.004, 2.081, 18.198], [7.65, 2.019, 17.939], [2.529, 2.11, 21.591], [9.528, 7.364, 21.597], [7.778, 8.477, 21.887], [9.527, 9.89, 21.407], [5.889, 4.607, 19.314], [6.027, 7.363, 21.595], [2.527, 9.891, 21.404], [9.527, 5.885, 22.978], [9.526, 0.643, 22.987], [2.528, 5.886, 22.978], [0.795, 8.58, 19.77], [7.939, 7.351, 17.847], [0.778, 1.786, 23.403], [9.626, 9.711, 19.255], [6.027, 0.639, 22.985], [4.299, 8.918, 19.737], [9.422, 4.927, 16.006], [9.53, 2.88, 18.152], [4.243, 1.346, 15.734], [0.76, 3.834, 19.688], [6.086, 8.516, 17.788], [2.478, 3.394, 17.671], [9.527, 2.111, 21.593], [4.282, 9.842, 23.36], [2.898, 1.033, 18.401], [4.279, 4.59, 23.349], [0.58, 0.894, 16.748], [4.245, 6.026, 19.48], [6.095, 3.28, 17.847], [4.266, 7.4, 17.921], [9.529, 4.638, 21.391], [6.026, 2.111, 21.592], [7.776, 3.226, 21.874], [2.528, 7.364, 21.596], [4.203, 3.457, 19.685], [4.29, 2.283, 17.384], [2.528, 0.641, 22.986], [7.852, 8.471, 19.76], [0.778, 7.031, 23.407], [4.559, 4.161, 16.166], [5.859, 5.268, 13.786], [10.125, 5.883, 12.158], [7.764, 6.753, 12.792], [7.769, 3.691, 19.764], [2.591, 5.945, 17.544], [8.186, 1.27, 16.24], [3.223, 5.34, 15.944], [2.516, 10.102, 15.253], [2.413, 3.787, 13.198], [5.611, 2.579, 13.911], [9.465, 4.28, 19.35], [9.981, 6.153, 14.676], [8.644, 8.671, 14.219], [10.269, 0.54, 14.353], [9.831, 1.578, 15.702], [2.448, 4.904, 14.49], [5.473, 9.85, 12.324]]}, "run_times": ["melt and quench of 2 cells with the learned potential PET-MAD, 64 runs (162 atoms): 2,515 to 5,271 s each on 4 vCPUs (AMD EPYC, Intel Xeon).", "r²SCAN relaxation, 128 runs (162 atoms): 84 to 915 s each on 16 vCPUs (AMD EPYC, Intel Xeon).", "HSE06 single point, 4 runs (162 atoms): 379 to 1,149 s each on 16 vCPUs (AMD EPYC, Intel Xeon)."]}